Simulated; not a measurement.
{"series": "on several surfaces: SiH(NMe₂)₃ dissociates at its bond to NMe₂", "what_changes": "the surface", "about": "These values are gathered from the members' own records, and the series may have further members that aren't given here. A pair of members is compared in the methods that have both. The methods disagree on it if two put it in opposite orders, each by more than any stated margin, and it's otherwise too close to tell if one is within that margin. Signs are counted likewise. A percentage is null where the mean size is within the margin. Agreement between methods doesn't show that they're right.", "quantities": [{"quantity": "the barrier from the lowest earlier minimum on the surface to the saddle, in eV", "methods_and_checks": [{"for": ["bare Ge(100), with buckled dimers (p(2×2))", "bare monoclinic HfO₂(-111)", "bare wurtzite ZnO(10-10)"], "about": "Plane-wave PAW DFT on slabs in the DFT code, with no zero-point terms. A learned potential proposed the structures, r²SCAN+rVV10 converged them, and any other method is a single point on those. This sort of step missed our check against measurements. Against 2 measured activation energies of water's and methanol's sticking on Si(001), with zero-point terms added, r²SCAN+rVV10 was off by 0.45 eV on average (123% of their mean size), and too low in each. On the same structures the error was 0.27 eV (74%) in HSE06-D3(BJ), 0.33 eV (92%) in rev-vdW-DF2, 0.15 eV (40%) in RPBE. An apparent activation energy of sticking is only a rough measure of the saddle's energy from the gas. No precursor was checked. RPBE has no dispersion term, so can put a state that dispersion binds, as it does a large adsorbed molecule, far too high. The methods' agreement is therefore also counted without it."}, {"for": ["bare TiN(100)", "bare cubic TaN(100), distorted"], "about": "Plane-wave PAW DFT on slabs in the DFT code, with no zero-point terms. A learned potential proposed the structures, r²SCAN+rVV10 converged them, and any other method is a single point on those. This sort of step missed our check against measurements. Against 10 barriers from the gas to the dissociation of H₂, CH₄ and NH₃ on elemental metals, derived from experiments, r²SCAN+rVV10 was off by 0.34 eV on average (55% of their mean size), and too low in 9. Of 24 differences over 0.3 eV between those cases, r²SCAN+rVV10 had the right sign in 24, and was off by 0.26 eV (35%) on average. Most of the references are for a rigid face, where ours relaxes. That of H₂ on Ru is on the way in from the gas, where ours is a later saddle. No precursor was checked. RPBE has no dispersion term, so can put a state that dispersion binds, as it does a large adsorbed molecule, far too high. The methods' agreement is therefore also counted without it."}], "members": [{"member": "bare Ge(100), with buckled dimers (p(2×2))", "note": "Its own record lists a doubt.", "r²SCAN+rVV10": 0.99, "HSE06-D3(BJ)": 0.98, "rev-vdW-DF2": 0.97, "RPBE": 0.71}, {"member": "bare TiN(100)", "note": "Its own record lists a doubt. The program warned of one of its states in rev-vdW-DF2 and RPBE.", "r²SCAN+rVV10": 0.21, "rev-vdW-DF2": 0.21, "RPBE": 0.17}, {"member": "bare cubic TaN(100), distorted", "note": "Its own record lists a doubt. The program warned of one of its states in rev-vdW-DF2 and RPBE.", "r²SCAN+rVV10": 0.3, "rev-vdW-DF2": 0.14, "RPBE": 0.12}, {"member": "bare monoclinic HfO₂(-111)", "note": "No saddle was found, and the barrier is unknown."}, {"member": "bare wurtzite ZnO(10-10)", "note": "Its own record lists a doubt. In its adsorbed state a bond of the gas is already over 20% longer. Its saddle is very loose, or another motion's.", "r²SCAN+rVV10": 0.35, "HSE06-D3(BJ)": 0.34, "rev-vdW-DF2": 0.32, "RPBE": 0.12}], "agreement": {"margin": 0.03, "all methods but RPBE": {"on_each_member's_sign": {"agree": 4, "disagree": 0}, "on_each_pair's_order": {"agree": 5, "disagree": 1}}, "all methods": {"on_each_member's_sign": {"agree": 4, "disagree": 0}, "on_each_pair's_order": {"agree": 3, "disagree": 2, "too_close_to_tell": 1}}, "rev-vdW-DF2 against r²SCAN+rVV10": {"on_each_member's_sign": {"agree": 4, "disagree": 0}, "on_each_pair's_order": {"agree": 5, "disagree": 1}, "mean_difference": -0.0525, "mean_absolute_difference_as_percent_of_the_mean_size": 11.4, "mean_absolute_difference_in_changes_between_members_as_percent_of_their_mean_size": 20.5}, "HSE06-D3(BJ) against r²SCAN+rVV10": {"on_each_member's_sign": {"agree": 2, "disagree": 0}, "on_each_pair's_order": {"agree": 1, "disagree": 0}, "mean_difference": -0.01, "mean_absolute_difference_as_percent_of_the_mean_size": 1.5, "mean_absolute_difference_in_changes_between_members_as_percent_of_their_mean_size": 0.0}, "RPBE against r²SCAN+rVV10": {"on_each_member's_sign": {"agree": 4, "disagree": 0}, "on_each_pair's_order": {"agree": 3, "disagree": 2, "too_close_to_tell": 1}, "mean_difference": -0.182, "mean_absolute_difference_as_percent_of_the_mean_size": 39.5, "mean_absolute_difference_in_changes_between_members_as_percent_of_their_mean_size": 32.2}}}, {"quantity": "the largest rise on the whole way from the reactants to the products, any desorption included, in eV", "methods_and_checks": [{"for": ["bare Ge(100), with buckled dimers (p(2×2))", "bare monoclinic HfO₂(-111)", "bare wurtzite ZnO(10-10)"], "about": "Plane-wave PAW DFT on slabs in the DFT code, with no zero-point terms. A learned potential proposed the structures, r²SCAN+rVV10 converged them, and any other method is a single point on those. This sort of step missed our check against measurements. Against 2 measured activation energies of water's and methanol's sticking on Si(001), with zero-point terms added, r²SCAN+rVV10 was off by 0.45 eV on average (123% of their mean size), and too low in each. On the same structures the error was 0.27 eV (74%) in HSE06-D3(BJ), 0.33 eV (92%) in rev-vdW-DF2, 0.15 eV (40%) in RPBE. An apparent activation energy of sticking is only a rough measure of the saddle's energy from the gas. No precursor was checked. RPBE has no dispersion term, so can put a state that dispersion binds, as it does a large adsorbed molecule, far too high. The methods' agreement is therefore also counted without it."}, {"for": ["bare TiN(100)", "bare cubic TaN(100), distorted"], "about": "Plane-wave PAW DFT on slabs in the DFT code, with no zero-point terms. A learned potential proposed the structures, r²SCAN+rVV10 converged them, and any other method is a single point on those. This sort of step missed our check against measurements. Against 10 barriers from the gas to the dissociation of H₂, CH₄ and NH₃ on elemental metals, derived from experiments, r²SCAN+rVV10 was off by 0.34 eV on average (55% of their mean size), and too low in 9. Of 24 differences over 0.3 eV between those cases, r²SCAN+rVV10 had the right sign in 24, and was off by 0.26 eV (35%) on average. Most of the references are for a rigid face, where ours relaxes. That of H₂ on Ru is on the way in from the gas, where ours is a later saddle. No precursor was checked. RPBE has no dispersion term, so can put a state that dispersion binds, as it does a large adsorbed molecule, far too high. The methods' agreement is therefore also counted without it."}], "members": [{"member": "bare Ge(100), with buckled dimers (p(2×2))", "note": "Its own record lists a doubt.", "r²SCAN+rVV10": 0.99, "HSE06-D3(BJ)": 0.98, "rev-vdW-DF2": 0.97, "RPBE": 1.29}, {"member": "bare TiN(100)", "note": "Its own record lists a doubt. The program warned of one of its states in rev-vdW-DF2 and RPBE.", "r²SCAN+rVV10": 0.21, "rev-vdW-DF2": 0.21, "RPBE": 1.5}, {"member": "bare cubic TaN(100), distorted", "note": "Its own record lists a doubt. The program warned of one of its states in rev-vdW-DF2 and RPBE.", "r²SCAN+rVV10": 0.3, "rev-vdW-DF2": 0.14, "RPBE": 0.39}, {"member": "bare monoclinic HfO₂(-111)", "note": "No saddle was found, and the barrier is unknown."}, {"member": "bare wurtzite ZnO(10-10)", "note": "Its own record lists a doubt. In its adsorbed state a bond of the gas is already over 20% longer. Its saddle is very loose, or another motion's.", "r²SCAN+rVV10": 0.35, "HSE06-D3(BJ)": 0.34, "rev-vdW-DF2": 0.32, "RPBE": 0.16}], "agreement": {"margin": 0.03, "all methods but RPBE": {"on_each_member's_sign": {"agree": 4, "disagree": 0}, "on_each_pair's_order": {"agree": 5, "disagree": 1}}, "all methods": {"on_each_member's_sign": {"agree": 4, "disagree": 0}, "on_each_pair's_order": {"agree": 2, "disagree": 4}}, "rev-vdW-DF2 against r²SCAN+rVV10": {"on_each_member's_sign": {"agree": 4, "disagree": 0}, "on_each_pair's_order": {"agree": 5, "disagree": 1}, "mean_difference": -0.0525, "mean_absolute_difference_as_percent_of_the_mean_size": 11.4, "mean_absolute_difference_in_changes_between_members_as_percent_of_their_mean_size": 20.5}, "HSE06-D3(BJ) against r²SCAN+rVV10": {"on_each_member's_sign": {"agree": 2, "disagree": 0}, "on_each_pair's_order": {"agree": 1, "disagree": 0}, "mean_difference": -0.01, "mean_absolute_difference_as_percent_of_the_mean_size": 1.5, "mean_absolute_difference_in_changes_between_members_as_percent_of_their_mean_size": 0.0}, "RPBE against r²SCAN+rVV10": {"on_each_member's_sign": {"agree": 4, "disagree": 0}, "on_each_pair's_order": {"agree": 2, "disagree": 4}, "mean_difference": 0.373, "mean_absolute_difference_as_percent_of_the_mean_size": 101.1, "mean_absolute_difference_in_changes_between_members_as_percent_of_their_mean_size": 194.6}}}, {"quantity": "the saddle's energy from the gas, in eV", "methods_and_checks": [{"for": ["bare Ge(100), with buckled dimers (p(2×2))", "bare monoclinic HfO₂(-111)", "bare wurtzite ZnO(10-10)"], "about": "Plane-wave PAW DFT on slabs in the DFT code, with no zero-point terms. A learned potential proposed the structures, r²SCAN+rVV10 converged them, and any other method is a single point on those. This sort of step missed our check against measurements. Against 2 measured activation energies of water's and methanol's sticking on Si(001), with zero-point terms added, r²SCAN+rVV10 was off by 0.45 eV on average (123% of their mean size), and too low in each. On the same structures the error was 0.27 eV (74%) in HSE06-D3(BJ), 0.33 eV (92%) in rev-vdW-DF2, 0.15 eV (40%) in RPBE. An apparent activation energy of sticking is only a rough measure of the saddle's energy from the gas. No precursor was checked. RPBE has no dispersion term, so can put a state that dispersion binds, as it does a large adsorbed molecule, far too high. The methods' agreement is therefore also counted without it."}, {"for": ["bare TiN(100)", "bare cubic TaN(100), distorted"], "about": "Plane-wave PAW DFT on slabs in the DFT code, with no zero-point terms. A learned potential proposed the structures, r²SCAN+rVV10 converged them, and any other method is a single point on those. This sort of step missed our check against measurements. Against 10 barriers from the gas to the dissociation of H₂, CH₄ and NH₃ on elemental metals, derived from experiments, r²SCAN+rVV10 was off by 0.34 eV on average (55% of their mean size), and too low in 9. Of 24 differences over 0.3 eV between those cases, r²SCAN+rVV10 had the right sign in 24, and was off by 0.26 eV (35%) on average. Most of the references are for a rigid face, where ours relaxes. That of H₂ on Ru is on the way in from the gas, where ours is a later saddle. No precursor was checked. RPBE has no dispersion term, so can put a state that dispersion binds, as it does a large adsorbed molecule, far too high. The methods' agreement is therefore also counted without it."}], "members": [{"member": "bare Ge(100), with buckled dimers (p(2×2))", "note": "Its own record lists a doubt.", "r²SCAN+rVV10": -0.59, "HSE06-D3(BJ)": -0.66, "rev-vdW-DF2": -0.26, "RPBE": 1.29}, {"member": "bare TiN(100)", "note": "Its own record lists a doubt. The program warned of one of its states in rev-vdW-DF2 and RPBE.", "r²SCAN+rVV10": -1.18, "rev-vdW-DF2": -0.84, "RPBE": 1.5}, {"member": "bare cubic TaN(100), distorted", "note": "Its own record lists a doubt. The program warned of one of its states in rev-vdW-DF2 and RPBE.", "r²SCAN+rVV10": -2.3, "rev-vdW-DF2": -1.88, "RPBE": 0.39}, {"member": "bare monoclinic HfO₂(-111)", "note": "No saddle was found, and the barrier is unknown."}, {"member": "bare wurtzite ZnO(10-10)", "note": "Its own record lists a doubt. In its adsorbed state a bond of the gas is already over 20% longer. Its saddle is very loose, or another motion's.", "r²SCAN+rVV10": -2.11, "HSE06-D3(BJ)": -2.09, "rev-vdW-DF2": -1.72, "RPBE": 0.16}], "agreement": {"margin": 0.03, "all methods but RPBE": {"on_each_member's_sign": {"agree": 4, "disagree": 0}, "on_each_pair's_order": {"agree": 6, "disagree": 0}}, "all methods": {"on_each_member's_sign": {"agree": 0, "disagree": 4}, "on_each_pair's_order": {"agree": 4, "disagree": 2}}, "rev-vdW-DF2 against r²SCAN+rVV10": {"on_each_member's_sign": {"agree": 4, "disagree": 0}, "on_each_pair's_order": {"agree": 6, "disagree": 0}, "mean_difference": 0.37, "mean_absolute_difference_as_percent_of_the_mean_size": 23.9, "mean_absolute_difference_in_changes_between_members_as_percent_of_their_mean_size": 5.3}, "HSE06-D3(BJ) against r²SCAN+rVV10": {"on_each_member's_sign": {"agree": 2, "disagree": 0}, "on_each_pair's_order": {"agree": 1, "disagree": 0}, "mean_difference": -0.025, "mean_absolute_difference_as_percent_of_the_mean_size": 3.3, "mean_absolute_difference_in_changes_between_members_as_percent_of_their_mean_size": 5.9}, "RPBE against r²SCAN+rVV10": {"on_each_member's_sign": {"agree": 0, "disagree": 4}, "on_each_pair's_order": {"agree": 4, "disagree": 2}, "mean_difference": 2.38, "mean_absolute_difference_as_percent_of_the_mean_size": 154.0, "mean_absolute_difference_in_changes_between_members_as_percent_of_their_mean_size": 46.9}}}, {"quantity": "the adsorption energy, in eV", "methods_and_checks": [{"for": ["bare Ge(100), with buckled dimers (p(2×2))", "bare monoclinic HfO₂(-111)", "bare wurtzite ZnO(10-10)"], "about": "Plane-wave PAW DFT on slabs in the DFT code, with no zero-point terms. A learned potential proposed the structures, r²SCAN+rVV10 converged them, and any other method is a single point on those. This sort of step missed our check against measurements. Against 2 measured activation energies of water's and methanol's sticking on Si(001), with zero-point terms added, r²SCAN+rVV10 was off by 0.45 eV on average (123% of their mean size), and too low in each. On the same structures the error was 0.27 eV (74%) in HSE06-D3(BJ), 0.33 eV (92%) in rev-vdW-DF2, 0.15 eV (40%) in RPBE. An apparent activation energy of sticking is only a rough measure of the saddle's energy from the gas. No precursor was checked. RPBE has no dispersion term, so can put a state that dispersion binds, as it does a large adsorbed molecule, far too high. The methods' agreement is therefore also counted without it."}, {"for": ["bare TiN(100)", "bare cubic TaN(100), distorted"], "about": "Plane-wave PAW DFT on slabs in the DFT code, with no zero-point terms. A learned potential proposed the structures, r²SCAN+rVV10 converged them, and any other method is a single point on those. This sort of step missed our check against measurements. Against 10 barriers from the gas to the dissociation of H₂, CH₄ and NH₃ on elemental metals, derived from experiments, r²SCAN+rVV10 was off by 0.34 eV on average (55% of their mean size), and too low in 9. Of 24 differences over 0.3 eV between those cases, r²SCAN+rVV10 had the right sign in 24, and was off by 0.26 eV (35%) on average. Most of the references are for a rigid face, where ours relaxes. That of H₂ on Ru is on the way in from the gas, where ours is a later saddle. No precursor was checked. RPBE has no dispersion term, so can put a state that dispersion binds, as it does a large adsorbed molecule, far too high. The methods' agreement is therefore also counted without it."}], "members": [{"member": "bare Ge(100), with buckled dimers (p(2×2))", "note": "Its own record lists a doubt.", "r²SCAN+rVV10": -1.58, "HSE06-D3(BJ)": -1.64, "rev-vdW-DF2": -1.24, "RPBE": 0.57}, {"member": "bare TiN(100)", "note": "Its own record lists a doubt. The program warned of one of its states in rev-vdW-DF2 and RPBE.", "r²SCAN+rVV10": -1.38, "rev-vdW-DF2": -1.05, "RPBE": 1.32}, {"member": "bare cubic TaN(100), distorted", "note": "Its own record lists a doubt. The program warned of one of its states in rev-vdW-DF2 and RPBE.", "r²SCAN+rVV10": -2.6, "rev-vdW-DF2": -2.02, "RPBE": 0.27}, {"member": "bare monoclinic HfO₂(-111)", "r²SCAN+rVV10": -1.98, "HSE06-D3(BJ)": -2.17, "rev-vdW-DF2": -1.53, "RPBE": 0.75, "ωB97M-V": -2.1}, {"member": "bare wurtzite ZnO(10-10)", "note": "Its own record lists a doubt. In its adsorbed state a bond of the gas is already over 20% longer.", "r²SCAN+rVV10": -2.46, "HSE06-D3(BJ)": -2.43, "rev-vdW-DF2": -2.03, "RPBE": 0.04}], "agreement": {"margin": 0.03, "all methods but RPBE": {"on_each_member's_sign": {"agree": 5, "disagree": 0}, "on_each_pair's_order": {"agree": 9, "disagree": 0, "too_close_to_tell": 1}}, "all methods": {"on_each_member's_sign": {"agree": 0, "disagree": 5}, "on_each_pair's_order": {"agree": 8, "disagree": 2}}, "rev-vdW-DF2 against r²SCAN+rVV10": {"on_each_member's_sign": {"agree": 5, "disagree": 0}, "on_each_pair's_order": {"agree": 9, "disagree": 0, "too_close_to_tell": 1}, "mean_difference": 0.426, "mean_absolute_difference_as_percent_of_the_mean_size": 21.3, "mean_absolute_difference_in_changes_between_members_as_percent_of_their_mean_size": 18.4}, "HSE06-D3(BJ) against r²SCAN+rVV10": {"on_each_member's_sign": {"agree": 3, "disagree": 0}, "on_each_pair's_order": {"agree": 3, "disagree": 0}, "mean_difference": -0.0733, "mean_absolute_difference_as_percent_of_the_mean_size": 4.7, "mean_absolute_difference_in_changes_between_members_as_percent_of_their_mean_size": 25.0}, "RPBE against r²SCAN+rVV10": {"on_each_member's_sign": {"agree": 0, "disagree": 5}, "on_each_pair's_order": {"agree": 8, "disagree": 2}, "mean_difference": 2.59, "mean_absolute_difference_as_percent_of_the_mean_size": 129.5, "mean_absolute_difference_in_changes_between_members_as_percent_of_their_mean_size": 50.3}}}, {"quantity": "the reaction energy, in eV", "methods_and_checks": [{"for": ["bare Ge(100), with buckled dimers (p(2×2))", "bare monoclinic HfO₂(-111)", "bare wurtzite ZnO(10-10)"], "about": "Plane-wave PAW DFT on slabs in the DFT code, with no zero-point terms. A learned potential proposed the structures, r²SCAN+rVV10 converged them, and any other method is a single point on those. This sort of step missed our check against measurements. Against 2 measured activation energies of water's and methanol's sticking on Si(001), with zero-point terms added, r²SCAN+rVV10 was off by 0.45 eV on average (123% of their mean size), and too low in each. On the same structures the error was 0.27 eV (74%) in HSE06-D3(BJ), 0.33 eV (92%) in rev-vdW-DF2, 0.15 eV (40%) in RPBE. An apparent activation energy of sticking is only a rough measure of the saddle's energy from the gas. No precursor was checked. RPBE has no dispersion term, so can put a state that dispersion binds, as it does a large adsorbed molecule, far too high. The methods' agreement is therefore also counted without it."}, {"for": ["bare TiN(100)", "bare cubic TaN(100), distorted"], "about": "Plane-wave PAW DFT on slabs in the DFT code, with no zero-point terms. A learned potential proposed the structures, r²SCAN+rVV10 converged them, and any other method is a single point on those. This sort of step missed our check against measurements. Against 10 barriers from the gas to the dissociation of H₂, CH₄ and NH₃ on elemental metals, derived from experiments, r²SCAN+rVV10 was off by 0.34 eV on average (55% of their mean size), and too low in 9. Of 24 differences over 0.3 eV between those cases, r²SCAN+rVV10 had the right sign in 24, and was off by 0.26 eV (35%) on average. Most of the references are for a rigid face, where ours relaxes. That of H₂ on Ru is on the way in from the gas, where ours is a later saddle. No precursor was checked. RPBE has no dispersion term, so can put a state that dispersion binds, as it does a large adsorbed molecule, far too high. The methods' agreement is therefore also counted without it."}], "members": [{"member": "bare Ge(100), with buckled dimers (p(2×2))", "note": "Its own record lists a doubt.", "r²SCAN+rVV10": -1.62, "HSE06-D3(BJ)": -1.76, "rev-vdW-DF2": -1.15, "RPBE": 0.28}, {"member": "bare TiN(100)", "note": "Its own record lists a doubt. The program warned of one of its states in rev-vdW-DF2 and RPBE.", "r²SCAN+rVV10": -1.48, "rev-vdW-DF2": -1.16, "RPBE": 0.65}, {"member": "bare cubic TaN(100), distorted", "note": "Its own record lists a doubt. The program warned of one of its states in rev-vdW-DF2 and RPBE.", "r²SCAN+rVV10": -3.16, "rev-vdW-DF2": -2.73, "RPBE": -0.7}, {"member": "bare monoclinic HfO₂(-111)", "r²SCAN+rVV10": -2.77, "HSE06-D3(BJ)": -2.89, "rev-vdW-DF2": -2.29, "RPBE": -0.06, "ωB97M-V": -2.96}, {"member": "bare wurtzite ZnO(10-10)", "note": "Its own record lists a doubt. In its adsorbed state a bond of the gas is already over 20% longer.", "r²SCAN+rVV10": -2.66, "HSE06-D3(BJ)": -2.65, "rev-vdW-DF2": -2.33, "RPBE": -0.67}], "agreement": {"margin": 0.03, "all methods but RPBE": {"on_each_member's_sign": {"agree": 5, "disagree": 0}, "on_each_pair's_order": {"agree": 8, "disagree": 1, "too_close_to_tell": 1}}, "all methods": {"on_each_member's_sign": {"agree": 3, "disagree": 2}, "on_each_pair's_order": {"agree": 7, "disagree": 1, "too_close_to_tell": 2}}, "rev-vdW-DF2 against r²SCAN+rVV10": {"on_each_member's_sign": {"agree": 5, "disagree": 0}, "on_each_pair's_order": {"agree": 8, "disagree": 1, "too_close_to_tell": 1}, "mean_difference": 0.406, "mean_absolute_difference_as_percent_of_the_mean_size": 17.4, "mean_absolute_difference_in_changes_between_members_as_percent_of_their_mean_size": 10.2}, "HSE06-D3(BJ) against r²SCAN+rVV10": {"on_each_member's_sign": {"agree": 3, "disagree": 0}, "on_each_pair's_order": {"agree": 3, "disagree": 0}, "mean_difference": -0.0833, "mean_absolute_difference_as_percent_of_the_mean_size": 3.8, "mean_absolute_difference_in_changes_between_members_as_percent_of_their_mean_size": 13.0}, "RPBE against r²SCAN+rVV10": {"on_each_member's_sign": {"agree": 3, "disagree": 2}, "on_each_pair's_order": {"agree": 8, "disagree": 1, "too_close_to_tell": 1}, "mean_difference": 2.24, "mean_absolute_difference_as_percent_of_the_mean_size": 95.7, "mean_absolute_difference_in_changes_between_members_as_percent_of_their_mean_size": 46.3}}}]}